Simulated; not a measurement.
{"formula": "Cd4Te3S", "space_group": "Pmn2_1", "property": "point defect", "of": {"defect": "Te vacancy", "site": ["Te", "2a", 0, 0.1593, 0.6167]}, "method": {"name": "DD-RSH-CAM supercell at one k-point, with the atoms held where r²SCAN+rVV10 left them after a search in PBEsol, and corrected for its size", "program": "VASP 6.6.1, with our DFT code for the band gap and the permittivities, and pydefect 0.10.1 for the correction", "known_error": "Seven anion vacancies' levels were 0.2 eV from measured ones on average."}, "notes": ["The remaining notes are on the crystal's structure and ground state.", "The gap in r²SCAN+rVV10 is typically 20 to 30% too narrow, by our tests.", "With spin–orbit coupling a gap in r²SCAN+rVV10 is usually too narrow, so it needn't be nearer the real one than the gap without."], "caution": "Some of these results are doubtful; see the notes after them.", "values": {"host_band_gap_eV": 2.05, "stable_charges": [2, 0], "further_charges_may_be_stable": true, "transition_levels": [{"charges": "+2/0", "above_valence_band_eV": 1.23, "below_conduction_band_eV": 0.82}]}, "structure": {"cell": {"a": 8.967, "b": 7.758, "c": 7.35}, "sites": [["Cd", "2a", 0, 0.1373, 0], ["Cd", "2a", 0, 0.8262, 0.4629], ["Cd", "4b", 0.2339, 0.6756, 0.0019], ["Te", "2a", 0, 0.1593, 0.6167], ["Te", "4b", 0.248, 0.3298, 0.1184], ["S", "2a", 0, 0.8284, 0.1166]], "relaxed_in": "r²SCAN+rVV10", "starting_structure": "a calculated one from the Alexandria database"}, "ground_state": {"method": "r²SCAN+rVV10", "program": "our DFT code", "energy_above_hull_meV_per_atom": 14, "magnetic_order": "none"}, "notes_on_the_results": {"notes": ["Charges from +2 to 0 were calculated, in a supercell of 48 atoms whose images lie 10.7 Å apart. There, at one mean-value k-point, away from Γ, VASP relaxed eight defect structures with PBEsol, and then, with r²SCAN+rVV10, the best at each charge that the defect held. A relaxation stops, often at its first step in the second functional, once it is predicted to gain under 4 meV more in the first or 8 meV in the second, and that gain is counted. One that runs out of steps may have up to 50 meV left. The size correction (after Kumagai and Oba) uses a static permittivity of 9.9 to 10.5 by axis. Of two sites it is on the one that is lowest at a charge of +2, by 0.08 eV in PBEsol. Its other charges were started only there, and on another site its levels may differ.", "VASP then ran DD-RSH-CAM on three of the defect's structures and on the perfect cell, with the atoms held. Those are the states that were stable in r²SCAN or might become so, and the hybrid hasn't tested any other charge. The valence-band top is the perfect cell's highest level, moved by r²SCAN's step from its k-point to the true top, and the gap of 2.1 eV is DD-RSH-CAM's by our DFT code. These values leave out spin–orbit coupling, which narrows the ground state's gap by 0.19 eV. DD-RSH-CAM's share of exact exchange falls from 100% at short range to 14% at long range, which is the inverse of the crystal's electronic permittivity, and is half way between at 0.4 Å.", "As the Fermi level rises through the gap, the defect's charge goes from +2 to 0. (+2/0) lies 1.23 eV above the valence-band top and 0.82 eV below the conduction-band bottom. It takes more than one electron at once (negative U), and there the charge +1 lies 0.44 eV higher. No negative state was found to be stable in the gap.", "Counting from the valence-band top, the study from r²SCAN+rVV10's energies, in HSE06's gap of 1.6 eV, has (+2/0) at 0.87 eV. That puts (+2/0) 0.77 eV below HSE06's conduction-band bottom.", "At a charge of +2, its 4 nearest Cd (at first 2.83 Å away) move about 0.7 Å outwards. At a charge of 0, its 4 nearest Cd (at first 2.83 Å away) move by up to 0.7 Å outwards and 0.8 Å inwards.", "No run was made at a negative charge, since the search stops where PBEsol shows no level of the defect's own for more electrons, so such a state isn't ruled out.", "The remaining notes are on the crystal's structure and ground state.", "The ground state's band edges weren't searched for again with spin–orbit coupling, so its gap with that may be too wide."]}, "run_times": {"this_property": ["Our DFT code, r²SCAN DFPT permittivity and Born charges with their ground state (16 atoms, 54 k-points, 250-point k-mesh for the density and further k-points of its own for the field's response): 5.6 min on 16 vCPUs (AMD EPYC).", "Our DFT code, RPA@r²SCAN dielectric matrix at one q-point with its ground state (16 atoms, 2 k-points, 2,133 empty bands, 100 eV screening cutoff): 87 s on 16 vCPUs (AMD EPYC).", "Our DFT code, DD-RSH-CAM single point (16 atoms, 36 k-points): 2.6 min on 32 vCPUs (AMD EPYC).", "Our DFT code, r²SCAN single point, 2 runs (16 atoms): 22 s (3×3×3 k-mesh) and 55 s (96 k-points) on 4 vCPUs (AMD EPYC).", "Our DFT code, r²SCAN single point with band energies (16 atoms, 3×3×3 k-mesh, bands at 57 k-points): 32 s on 16 vCPUs (AMD EPYC).", "Our DFT code, r²SCAN single point with band energies (16 atoms, 3×3×3 k-mesh, bands at 4 k-points): 27 s on 4 vCPUs (AMD EPYC).", "Our DFT code, HSE06 single point (16 atoms, 36 k-points): 2.6 min on 32 vCPUs (AMD EPYC).", "Our DFT code, r²SCAN single point with band energies (16 atoms, 54 k-points, bands at 4 k-points): 31 s on 4 vCPUs (AMD EPYC).", "Our DFT code, r²SCAN DFPT Γ-point phonons, permittivity and Born charges with their ground state (16 atoms, 54 k-points, 250-point k-mesh for the density and further k-points of its own for the field's response): 7.2 min on 16 vCPUs (AMD EPYC).", "pydefect, finite-size charge corrections, 10 runs: 2 to 3 s each on 4 vCPUs (Intel Xeon), summing to 22 s.", "Its runs, timed or not, include those on the perfect crystal, and the semilocal search for the defect's structures."]}}